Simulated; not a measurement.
{"formula": "ZrRh4In3", "space_group": "I4/mmm", "property": "relaxed structure and formation energy", "method": {"name": "r²SCAN", "program": "dft", "known_error": "On alloys and other crystals with few anions or none in our tests, it missed measured formation enthalpies by 0.05 eV per atom and volumes by 1.5% on average. Its competing phases and elements may have used any of our builds. Put on one zero, their energies agreed within 0.13 meV per atom in nine of ten, but about one magnetic run in fifty ended in another state."}, "notes": ["A learned potential took the relaxation's first steps, and DFT finished it. No distortion of lower symmetry was looked for, except any that an order of spins or orbitals brings, so the crystal may be unstable against one.", "The hull is built from a list of measured and predicted phases of these elements, in the same method. Most of those were relaxed by a learned potential and then loosely by DFT, which in a few left the potential's cell as it was.", "In our tests the cohesive energies of 22 transition metals missed by 0.4 eV per atom on average, and a compound carries its elements' errors in proportion.", "The states at the Fermi level are averaged over about 0.1 eV.", "A label such as In1 counts that element's sites, in the structure's order.", "The formation energy is relative to ω-Zr (lower in r²SCAN than its usual form), fcc Rh and tetragonal In."], "structure": {"cell": {"a": 4.383, "c": 13.894}, "sites": [["Zr", "2a", 0, 0, 0], ["Rh", "8g", 0, 0.5, 0.1247], ["In", "2b", 0, 0, 0.5], ["In", "4e", 0, 0, 0.2505]], "relaxed_in": "r²SCAN", "before_relaxation": {"source": "a calculated one from the Alexandria database", "space_group": "I4/mmm", "cell": {"a": 4.649, "c": 12.693}, "sites": [["Zr", "2a", 0, 0, 0], ["Rh", "8g", 0, 0.5, 0.1257], ["In", "2b", 0, 0, 0.5], ["In", "4e", 0, 0, 0.2509]]}}, "values": {"formation_energy_eV_per_atom": -0.691, "energy_above_hull_meV_per_atom": 0, "cohesive_energy_eV_per_atom": 5.02, "band_gap_eV": 0.0, "states_at_fermi_level_per_eV_per_atom": 0.41, "unenhanced_sommerfeld_coefficient_mJ_per_K2_per_mol_of_atoms": 0.96, "density_g_per_cm3": 10.54, "volume_Å3_per_atom": 16.68, "magnetic_order": "none", "dimensions_of_bonding": 3, "is_polar": false, "nearest_neighbours_Å": {"Rh–In": 2.79, "Zr–Rh": 2.79}, "neighbours": {"Zr": "8 Rh at 2.79 Å and 4 In at 3.10 Å", "Rh": "2 Zr at 2.79 Å, 6 In (4 at 2.79 and 2 at 2.80 Å) and 4 Rh at 3.10 Å", "In1": "8 Rh at 2.79 Å and 4 Zr at 3.10 Å", "In2": "8 Rh (4 at 2.79 and 4 at 2.80 Å) and 4 In at 3.10 Å"}, "lowest_mixture_of_other_formulas": [{"formula": "ZrRh6In5", "space_group": "Cmmm", "share_of_atoms": 0.75, "formation_energy_eV_per_atom": -0.635, "structure_is_from": "Alexandria"}, {"formula": "Rh2ZrIn", "space_group": "I4/mmm", "share_of_atoms": 0.25, "formation_energy_eV_per_atom": -0.85, "structure_is_from": "OQMD"}], "energy_above_that_mixture_meV_per_atom": -2}, "notes_on_the_results": {"notes": ["Another structure of this formula, one from Alexandria in space group I4/mmm too, with much the same sites, lies 16 meV per atom above the crystal.", "No lower state came from starting with parallel spins."]}, "run_times": {"relaxation_and_ground_state": ["The learned potential PET-MAD, first guess at the structure, which DFT may not use (8 atoms): 24 s on 4 vCPUs (AMD EPYC).", "r²SCAN single point, 5 runs (8 atoms): from 9 s (243 k-points, light settings) to 15 s (75 k-points, spin-polarised) on 4 vCPUs (Intel Xeon), summing to 62 s.", "r²SCAN relaxation, 3 runs (8 atoms): from 21 s (288 k-points, 4 steps) to 36 s (256 k-points, 9 steps) on 4 vCPUs (Intel Xeon), summing to 83 s.", "r²SCAN single point with band energies (8 atoms, 400 k-points, bands at 172 k-points): 12 s on 4 vCPUs (AMD EPYC 9R45).", "Together these used 12 vCPU-minutes."]}}